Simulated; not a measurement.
{"property": "hyperfine couplings of a paramagnetic defect, as ESR and ENDOR would see them", "host": "wurtzite ZnO", "formula": "ZnO", "defect": "C on a site of O", "symbol": "C_O", "charge": -1, "spin_S": "1/2", "method": "Every coupling is calculated by DFT, and not measured, in the plane-wave PAW program VASP 6.6.1 (a patched build), with the tensors as in Szász, Hornos, Marsman and Gali (Phys. Rev. B 88, 075202). Each is under its method's name: the screened hybrid HSE06; DD-PBE0, an unscreened hybrid with a share of 1/ε∞ = 0.229 of exact exchange (with ε∞ from r²SCAN in our DFT code); the meta-GGA r²SCAN; or the GGA PBEsol. With less exact exchange a trapped carrier tends to spread further. The cell has 140 sites, on r²SCAN's lattice from our DFT code, with one mean-value k-point, a cutoff of 400 eV and the PAW files C, O and Zn_GW. The starting structure and the spin came from an earlier search over sites, shapes and spins, in r²SCAN and HSE06 in our DFT code. HSE06 relaxed it at that spin, aiming at forces under 0.05 eV/Å. Each method was then made self-consistent at that one structure and spin, from HSE06's orbitals. To show the one k-point's error, which is probably smaller in the hybrids, PBEsol was also run on a 2×2×2 Monkhorst–Pack mesh. The contact term includes VASP's perturbative term for the core's polarisation at C and O, which VASP finds with a GGA's potential in every method. It leaves out the frozen core's polarisation at Zn. The calculation is scalar-relativistic, with no spin–orbit coupling, and so has no g shift and no orbital term. It has no vibrations either. Nuclear spins, moments and abundances are from EasySpin's table, after Stone (IAEA INDC(NDS)-0658 and 0650). For Zn the quadrupole moment is from Stone's later table (INDC(NDS)-0833).", "lab_check": "For nuclei other than transition-metal guests' own, the method passed its check against 73 measured couplings of 45 centres: HSE06's median error in a coupling's size was 7%, with 65 within 30%. DD-PBE0's was 7%, r²SCAN's 10% and PBEsol's 19%. HSE06's median error in 16 measured quadrupole couplings' sizes was 8%, and 58 of 71 centres had the point group of their source's model. Signs weren't checked, and many of the measured values were read from abstracts or from others' tables. Another 8 measured centres have no finished calculation.", "known_error": "In tests in HSE06 on a few centres, the largest coupling of the atom with the most spin changed by up to 7% in a cell twice as large (5 centres, in SiC, AlN, Si₃N₄ and HfO₂), by up to 3% with a higher cutoff and finer grids (9 centres), and by under 1% when relaxed further (10). In the first two of those tests, weaker couplings changed by up to 11% and 6%. All of those were at the Γ point. For five more centres in smaller cells of InGaZnO₄, In₂O₃ and ZnO, three of them at a mean-value point, the higher cutoff and finer grids changed none by over 4%. In narrower gaps the spin reaches further, and the errors are larger: for Se⁺ in Si, in PBEsol, 512 sites on a mesh changed the nearest Si's coupling by about 20%, and a weaker one by over a factor of two. Each PAW file was tested on a few small radicals or free ions, against all-electron X2C in PySCF in the same functional, with the coupling's operator by our own code. Each isotope below has VASP's error in a for the worst test with s-like spin, and for the worst with pure p or d spin, whose a comes from polarisation alone, where there was such a test. Those errors are percentages of the all-electron HSE06 value, and a positive one lies on the side away from zero. With p or d spin, much of r²SCAN's and PBEsol's difference from HSE06 in a is this error in the core's treatment, so b and the atoms' spins compare the functionals more fairly. The field gradients weren't tested in that way. Quadrupole couplings of B, Zn, Ga, Ge and In may be somewhat off. Searching 47 defects again, with three times the random moves, found a state that was over 0.1 eV lower at 5 of their 154 stable charges (3%), all in oxides.", "definitions": "Couplings are for H = S·A·I, with the state's whole spin S, and include the sign of the isotope's magnetic moment. The isotropic part a is the contact term. The axial part b is half of the dipolar principal value of largest size, so an axial tensor has a + 2b along its axis and a − b across it. At g = 2, 28.0 MHz splits a line by 1 mT. Vzz is the electric field gradient's principal value of largest size, and η is |Vxx − Vyy|/|Vzz|. In the methods other than HSE06, b and Vzz are from the principal values whose axes lie nearest to HSE06's. An atom's spin is the net spin, in electrons, of all the space that is nearer to it than to any other atom, so a vacancy's is shared among its neighbours. The parts by angular momentum are those within its PAW sphere, which misses much of a diffuse orbital and can take in some of a neighbour's. Places are in Å from the defect's middle. They and the axes are in the Cartesian frame of the primitive cell below. A small v is a vacancy.", "notes": ["In PBEsol the spin has clearly less symmetry than the point group given, so the values there are means over unlike nuclei or directions."], "structure_in_HSE06": {"in_words": "One C lies on a 4-fold site of O, with 4 Zn at 1.95 to 1.97 Å.", "atoms_as_element_x_y_z_spin": ["C 0.00 0.00 0.00 0.63", "Zn 1.65 -0.87 0.56 0.05", "Zn -0.04 1.82 0.72 0.05", "Zn -1.68 -0.85 0.55 0.05", "Zn -0.03 -0.12 -1.96 0.06"]}, "spin_on_all_atoms_by_element": {"HSE06": {"C": 0.63, "O": 0.15, "Zn": 0.22}, "DD-PBE0": {"C": 0.62, "O": 0.15, "Zn": 0.22}, "r²SCAN": {"C": 0.59, "O": 0.18, "Zn": 0.23}, "PBEsol": {"C": 0.53, "O": 0.22, "Zn": 0.25}, "PBEsol on the mesh": {"C": 0.53, "O": 0.22, "Zn": 0.25}}, "isotopes": {"¹³C": {"I": "1/2", "γ/2π_MHz/T": 10.708, "natural_abundance_percent": 1.07, "tests_on_radicals": {"with s-like spin": {"all_electron_a_in_HSE06_MHz": 288, "VASP's_error_percent": {"HSE06": 1, "r²SCAN": 9, "PBEsol": 5}}, "with pure p spin": {"all_electron_a_in_HSE06_MHz": 83.2, "VASP's_error_percent": {"HSE06": 5, "r²SCAN": 40, "PBEsol": 19}}, "VASP's_error_in_b_in_HSE06_percent": 3}}, "⁶⁷Zn": {"I": "5/2", "γ/2π_MHz/T": 2.669, "Q_barn": 0.122, "natural_abundance_percent": 4.1, "tests_on_radicals": {"with s-like spin": {"all_electron_a_in_HSE06_MHz": 577, "VASP's_error_percent": {"HSE06": -2, "r²SCAN": -1, "PBEsol": 0}}, "VASP's_error_in_b_in_HSE06_percent": 3}}, "¹⁷O": {"I": "5/2", "γ/2π_MHz/T": -5.774, "Q_barn": -0.0256, "natural_abundance_percent": 0.038, "tests_on_radicals": {"with s-like spin": {"all_electron_a_in_HSE06_MHz": -275, "VASP's_error_percent": {"HSE06": 3, "r²SCAN": 15, "PBEsol": 6}}, "with pure p spin": {"all_electron_a_in_HSE06_MHz": -58.8, "VASP's_error_percent": {"HSE06": 5, "r²SCAN": 69, "PBEsol": 19}}, "VASP's_error_in_b_in_HSE06_percent": 2}}}, "about_the_shells": "No symmetry was imposed on the runs. The approximate point group has those of the crystal's operations that keep the nearby atoms within 0.07 Å (0.2 Å in a flexible network, if its bonds match), and the main spins and their couplings within 15%, in HSE06 or on a mesh if one was run. Spins and tensors are averaged over it, since the supercell and its k-point often have less symmetry than the defect. Where they split like nuclei by more than that, the group found is too low. A shell is the nuclei of one element that lie about as far from the defect's middle and whose principal values match within about 5% of the largest, by symmetry or by chance. Its values are their mean, and its place, neighbours and axis are those of one of them. Only the defect's own atoms, those with the most spin and the most strongly coupled are given, and none that lies nearly as close to the defect's image in the next cell. The values are for one frozen structure, whose spin can be gathered on fewer atoms than ESR finds. A real centre that hops or tunnels between like distortions shows their average, and one on another of the host's sites may differ. This centre's point group is instead that of a tighter relaxation in our DFT code. Its atoms' places here fit that group too, but its main spins or their tensors depart from it by over 15%, so their means are rougher than usual.", "approximate_point_group": "Cs", "shells": [{"nucleus": "¹³C", "count": 1, "role": "the defect's own and the one with the most spin in HSE06", "place_Å": "0.00 0.00 0.00", "neighbours": "4 Zn at 1.95 to 1.97 Å", "spin_on_each_atom": {"HSE06": 0.628, "DD-PBE0": 0.623, "r²SCAN": 0.592, "PBEsol": 0.532, "PBEsol on the mesh": 0.531}, "spin_in_its_sphere_in_HSE06": {"s": 0.017, "p": 0.319}, "isotropic_a_MHz": {"HSE06": 38.6, "DD-PBE0": 38.3, "r²SCAN": 96.4, "PBEsol": 39.4, "PBEsol on the mesh": 39.2}, "core's_part_of_a_in_HSE06_MHz": -64.9, "axial_b_MHz": {"HSE06": 53.6, "DD-PBE0": 53.3, "r²SCAN": 52.2, "PBEsol": 43.2, "PBEsol on the mesh": 44.0}, "principal_values_in_HSE06_MHz": [146, -16.0, -14.1], "axis_of_b_in_HSE06": "0.00 0.80 -0.61"}, {"nucleus": "⁶⁷Zn", "count": 1, "place_Å": "-0.03 -0.12 -1.96", "from_the_nearest_atom_with_the_most_spin_Å": 1.97, "neighbours": "1 C at 1.97 Å and 3 O at 2.00 to 2.04 Å", "spin_on_each_atom": {"HSE06": 0.055, "DD-PBE0": 0.055, "r²SCAN": 0.055, "PBEsol": 0.057, "PBEsol on the mesh": 0.061}, "spin_in_its_sphere_in_HSE06": {"s": 0.013, "p": 0.02, "d": 0.019}, "isotropic_a_MHz": {"HSE06": 53.5, "DD-PBE0": 53.2, "r²SCAN": 45.7, "PBEsol": 41.6, "PBEsol on the mesh": 49.0}, "axial_b_MHz": {"HSE06": 6.27, "DD-PBE0": 6.3, "r²SCAN": 6.29, "PBEsol": 6.14, "PBEsol on the mesh": 6.64}, "principal_values_in_HSE06_MHz": [66.0, 48.8, 45.6], "axis_of_b_in_HSE06": "0.00 0.38 0.92", "quadrupole_coupling_eQVzz/h_MHz": {"HSE06": -13.9, "DD-PBE0": -13.8, "r²SCAN": -12.4, "PBEsol": -10.8, "PBEsol on the mesh": -10.0}, "η_in_HSE06": 0.85}, {"nucleus": "⁶⁷Zn", "count": 2, "place_Å": "1.65 -0.87 0.56", "from_the_nearest_atom_with_the_most_spin_Å": 1.95, "neighbours": "1 C at 1.95 Å and 3 O at 1.98 to 2.04 Å", "spin_on_each_atom": {"HSE06": 0.055, "DD-PBE0": 0.055, "r²SCAN": 0.056, "PBEsol": 0.06, "PBEsol on the mesh": 0.058}, "spin_in_its_sphere_in_HSE06": {"s": 0.013, "p": 0.018, "d": 0.021}, "isotropic_a_MHz": {"HSE06": 50.1, "DD-PBE0": 49.9, "r²SCAN": 44.7, "PBEsol": 44.6, "PBEsol on the mesh": 42.3}, "axial_b_MHz": {"HSE06": 6.48, "DD-PBE0": 6.51, "r²SCAN": 6.64, "PBEsol": 6.72, "PBEsol on the mesh": 6.58}, "principal_values_in_HSE06_MHz": [63.1, 44.2, 43.1], "axis_of_b_in_HSE06": "0.99 -0.15 0.06", "quadrupole_coupling_eQVzz/h_MHz": {"HSE06": -15.6, "DD-PBE0": -15.5, "r²SCAN": -13.7, "PBEsol": -11.5, "PBEsol on the mesh": -12.3}, "η_in_HSE06": 0.34}, {"nucleus": "⁶⁷Zn", "count": 1, "place_Å": "-0.04 1.82 0.72", "from_the_nearest_atom_with_the_most_spin_Å": 1.95, "neighbours": "1 C at 1.95 Å and 3 O at 1.99 to 2.03 Å", "spin_on_each_atom": {"HSE06": 0.05, "DD-PBE0": 0.05, "r²SCAN": 0.051, "PBEsol": 0.054, "PBEsol on the mesh": 0.053}, "spin_in_its_sphere_in_HSE06": {"s": 0.011, "p": 0.018, "d": 0.02}, "isotropic_a_MHz": {"HSE06": 42.8, "DD-PBE0": 42.4, "r²SCAN": 35.7, "PBEsol": 33.8, "PBEsol on the mesh": 32.0}, "axial_b_MHz": {"HSE06": 6.26, "DD-PBE0": 6.29, "r²SCAN": 6.37, "PBEsol": 6.39, "PBEsol on the mesh": 6.29}, "principal_values_in_HSE06_MHz": [55.3, 36.8, 36.2], "axis_of_b_in_HSE06": "0.00 0.71 0.70", "quadrupole_coupling_eQVzz/h_MHz": {"HSE06": -16.2, "DD-PBE0": -16.0, "r²SCAN": -14.7, "PBEsol": -13.0, "PBEsol on the mesh": -12.4}, "η_in_HSE06": 0.14}, {"nucleus": "¹⁷O", "count": 1, "place_Å": "-0.02 1.80 -2.63", "from_the_nearest_atom_with_the_most_spin_Å": 3.19, "neighbours": "4 Zn at 1.96 to 2.04 Å", "spin_on_each_atom": {"HSE06": 0.037, "DD-PBE0": 0.037, "r²SCAN": 0.04, "PBEsol": 0.044, "PBEsol on the mesh": 0.045}, "spin_in_its_sphere_in_HSE06": {"s": 0.003, "p": 0.029}, "isotropic_a_MHz": {"HSE06": -25.7, "DD-PBE0": -25.7, "r²SCAN": -26.2, "PBEsol": -23.2, "PBEsol on the mesh": -24.2}, "core's_part_of_a_in_HSE06_MHz": 4.59, "axial_b_MHz": {"HSE06": -5.89, "DD-PBE0": -5.96, "r²SCAN": -6.43, "PBEsol": -6.82, "PBEsol on the mesh": -6.98}, "principal_values_in_HSE06_MHz": [-37.5, -19.9, -19.8], "axis_of_b_in_HSE06": "0.00 -0.65 0.76", "quadrupole_coupling_eQVzz/h_MHz": {"HSE06": -0.24, "DD-PBE0": -0.23, "r²SCAN": -0.2, "PBEsol": -0.2, "PBEsol on the mesh": -0.21}, "η_in_HSE06": 0.02}, {"nucleus": "¹⁷O", "count": 2, "place_Å": "1.64 -0.96 2.60", "from_the_nearest_atom_with_the_most_spin_Å": 3.22, "neighbours": "4 Zn at 1.95 to 2.04 Å", "spin_on_each_atom": {"HSE06": 0.021, "DD-PBE0": 0.021, "r²SCAN": 0.023, "PBEsol": 0.026, "PBEsol on the mesh": 0.027}, "spin_in_its_sphere_in_HSE06": {"s": 0.002, "p": 0.018}, "isotropic_a_MHz": {"HSE06": -13.6, "DD-PBE0": -13.6, "r²SCAN": -14.3, "PBEsol": -12.2, "PBEsol on the mesh": -13.3}, "core's_part_of_a_in_HSE06_MHz": 2.79, "axial_b_MHz": {"HSE06": -3.69, "DD-PBE0": -3.73, "r²SCAN": -4.07, "PBEsol": -4.36, "PBEsol on the mesh": -4.46}, "principal_values_in_HSE06_MHz": [-21.0, -9.98, -9.86], "axis_of_b_in_HSE06": "0.54 -0.13 0.83", "quadrupole_coupling_eQVzz/h_MHz": {"HSE06": 0.6, "DD-PBE0": 0.6, "r²SCAN": 0.54, "PBEsol": 0.53, "PBEsol on the mesh": 0.51}, "η_in_HSE06": 0.54}, {"nucleus": "¹⁷O", "count": 4, "place_Å": "1.64 -2.82 -0.01", "from_the_nearest_atom_with_the_most_spin_Å": 3.26, "neighbours": "4 Zn at 1.95 to 2.03 Å", "spin_on_each_atom": {"HSE06": 0.017, "DD-PBE0": 0.017, "r²SCAN": 0.019, "PBEsol": 0.022, "PBEsol on the mesh": 0.021}, "spin_in_its_sphere_in_HSE06": {"s": 0.002, "p": 0.014}, "isotropic_a_MHz": {"HSE06": -9.93, "DD-PBE0": -9.88, "r²SCAN": -10.9, "PBEsol": -9.26, "PBEsol on the mesh": -9.07}, "core's_part_of_a_in_HSE06_MHz": 2.24, "axial_b_MHz": {"HSE06": -3.02, "DD-PBE0": -3.06, "r²SCAN": -3.41, "PBEsol": -3.76, "PBEsol on the mesh": -3.57}, "principal_values_in_HSE06_MHz": [-16.0, -7.0, -6.82], "axis_of_b_in_HSE06": "-0.51 0.83 0.24", "quadrupole_coupling_eQVzz/h_MHz": {"HSE06": 0.49, "DD-PBE0": 0.48, "r²SCAN": 0.42, "PBEsol": 0.34, "PBEsol on the mesh": 0.33}, "η_in_HSE06": 0.51}, {"nucleus": "¹⁷O", "count": 1, "place_Å": "-0.02 1.92 2.71", "from_the_nearest_atom_with_the_most_spin_Å": 3.32, "neighbours": "4 Zn at 1.95 to 1.99 Å", "spin_on_each_atom": {"HSE06": -0.003, "DD-PBE0": -0.003, "r²SCAN": -0.004, "PBEsol": -0.003, "PBEsol on the mesh": -0.002}, "spin_in_its_sphere_in_HSE06": {"p": -0.002}, "isotropic_a_MHz": {"HSE06": 4.08, "DD-PBE0": 4.02, "r²SCAN": 3.59, "PBEsol": 3.91, "PBEsol on the mesh": 3.87}, "core's_part_of_a_in_HSE06_MHz": -0.36, "axial_b_MHz": {"HSE06": 0.11, "DD-PBE0": 0.11, "r²SCAN": 0.17, "PBEsol": 0.16, "PBEsol on the mesh": 0.26}, "principal_values_in_HSE06_MHz": [4.3, 3.99, 3.96], "axis_of_b_in_HSE06": "0.00 -0.61 0.79", "quadrupole_coupling_eQVzz/h_MHz": {"HSE06": 0.88, "DD-PBE0": 0.89, "r²SCAN": 0.84, "PBEsol": 0.81, "PBEsol on the mesh": 0.79}, "η_in_HSE06": 0.53}], "agreement_between_methods": {"about": "Each is against HSE06. The overlap is 1 − Σ|s − s′|/Σ(|s| + |s′|) over all atoms, and is 1 where their spins are the same. The counts and the mean are over the shells above that have a principal value of 5 MHz or more in HSE06, and the mean is of the changes' sizes, in the principal value whose axis lies nearest to that of HSE06's largest. DD-PBE0 has nearly HSE06's share of exact exchange in this host, so their agreement is little test.", "DD-PBE0": {"overlap_of_the_atoms'_spins": 1.0, "shells_with_the_same_sign_of_a": "7 of 7", "same_strongest_shell": true, "mean_change_in_the_largest_principal_value_percent": 0}, "r²SCAN": {"overlap_of_the_atoms'_spins": 0.96, "shells_with_the_same_sign_of_a": "7 of 7", "same_strongest_shell": true, "mean_change_in_the_largest_principal_value_percent": 13}, "PBEsol": {"overlap_of_the_atoms'_spins": 0.9, "shells_with_the_same_sign_of_a": "7 of 7", "same_strongest_shell": true, "mean_change_in_the_largest_principal_value_percent": 9}}, "host_crystal": {"space_group": "P6_3mc", "primitive_cell_Å": ["3.2354 0.0000 0.0000", "-1.6177 2.8020 0.0000", "0.0000 0.0000 5.2115"], "supercell_matrix": [[2, 4, -1], [1, -3, -1], [-4, -3, -1]], "nearest_image_Å": 12.4}, "run_times": ["a rough start in PBEsol or PBEsol+U, an HSE06 relaxation, and the couplings in HSE06 and then in the three other methods, and in PBEsol on a mesh, in VASP (140 atoms): 6,495 s on 32 vCPUs (Intel Xeon)."]}